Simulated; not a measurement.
{"formula": "Ag4S2F3", "space_group": "C2/c", "property": "plasma frequency and Fermi velocity", "method": {"name": "r²SCAN", "program": "The DFT code and BoltzTraP2 26.3.1", "known_error": "In our tests on 28 metals, its plasma frequencies missed the measured ones by 13% in the median and were mostly too high, most of all in the magnets Fe and FeSn, at 1.7 and 2.6 times the measured."}, "notes": ["BoltzTraP2 interpolated the bands from 599 irreducible k-points. The sums over the Fermi surface are at 300 K, without spin–orbit coupling. The plasma frequency is Drude's, unscreened. All electrons are taken to have one mean free path λ, which isn't calculated. Correlations that make electrons heavier are left out.", "The remaining notes are on the crystal's structure and ground state.", "r²SCAN puts Cu's and Ag's filled d levels too high, so such a compound's gap is typically 1 to 2 eV too narrow, and can close."], "values": {"plasma_frequency_eV": 1.75, "rms_fermi_velocity_1e5_m_per_s": 2.83, "resistivity_times_mean_free_path_1e-16_ohm_m2": 47.7, "lowest_plasma_frequency_eV": 0.48, "highest_plasma_frequency_eV": 2.18, "resistivity_times_mean_free_path_along_best_axis_1e-16_ohm_m2": 32.0, "resistivity_times_mean_free_path_along_worst_axis_1e-16_ohm_m2": 474}, "structure": {"cell": {"a": 14.749, "b": 5.418, "c": 7.23, "beta": 95.37}, "sites": [["Ag", "8f", 0.0588, 0.2178, 0.4449], ["Ag", "8f", 0.1546, 0.2877, 0.851], ["S", "8f", 0.2167, 0.1145, 0.5652], ["F", "4e", 0, 0.8523, 0.25], ["F", "8f", 0.0866, 0.363, 0.1225]], "relaxed_in": "r²SCAN", "starting_structure": "a calculated one from the Alexandria database"}, "ground_state": {"method": "r²SCAN", "program": "dft", "energy_above_hull_meV_per_atom": 15, "magnetic_order": "none"}, "notes_on_the_results": {"notes": ["The plasma frequency is 2.18 eV along c, 2.05 along b and 0.48 normal to the bc plane, with a root mean square of 1.75. On their own k-mesh, these sums have 0.23 states per eV and atom at the Fermi level.", "The resistivity times λ is 32.0 × 10⁻¹⁶ Ω m² along c, 33.9 along b and 474 normal to the bc plane, with a harmonic mean of 47.7."]}, "run_times": {"this_property": ["r²SCAN single point with band energies, 5 runs (18 atoms, 162 k-points): from 14 s (bands at 82 k-points) to 35 s (bands at 320 k-points) on 16 vCPUs (AMD EPYC), summing to 2.3 min.", "BoltzTraP2, band interpolation and Boltzmann transport, 3 runs (18 atoms, 4 bands): from 2 s (82 irreducible k-points) to 2 s (599 irreducible k-points) on 4 vCPUs (AMD EPYC), summing to 6 s.", "Together these used 37 vCPU-minutes."]}}